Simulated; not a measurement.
{"formula": "Cd2TeSe", "space_group": "I-42d", "property": "effective masses", "method": {"name": "r²SCAN+rVV10 without spin–orbit coupling or phonons, as the bare bands' conductivity masses, averaged over each edge's carriers at 300 K", "program": "The DFT code and BoltzTraP2 26.3.1", "known_error": "In our tests against HSE06 with spin–orbit coupling, r²SCAN's mean masses were 8% off for the electrons of 12 semiconductors and 13% off for the holes of nine, which were mostly too light."}, "notes": ["A carrier's mass is the harmonic mean over directions.", "The distance to the next band is the least at one k-point, among the states within 0.1 eV of the edge.", "Spin–orbit coupling on its heavy atoms can change the masses markedly.", "The remaining notes are on the crystal's structure and ground state.", "Without spin–orbit coupling, a narrow gap in r²SCAN+rVV10 of a compound of Sb, Te, Hg or Tl can be too wide as well as too narrow.", "With spin–orbit coupling a gap in r²SCAN+rVV10 is usually too narrow, so it needn't be nearer the real one than the gap without."], "values": {"electron_mass_mₑ": 0.099, "electron_masses_by_direction_mₑ": {"in the ab plane": 0.1, "along c": 0.098}, "electron_density_of_states_mass_mₑ": 0.093, "effective_density_of_conduction_states_at_300_K_per_cm3": 7.2e+17, "conduction_bottom_at": "Γ", "distance_to_the_next_conduction_band_eV": 1.92, "hole_mass_mₑ": 0.68, "hole_masses_by_direction_mₑ": {"in the ab plane": 0.7, "along c": 0.65}, "hole_density_of_states_mass_mₑ": 1.0, "effective_density_of_valence_states_at_300_K_per_cm3": 2.6e+19, "valence_top_at": "Γ", "distance_to_the_next_valence_band_eV": 0.0}, "structure": {"cell": {"a": 6.309, "c": 12.603}, "sites": [["Cd", "8d", 0.2721, 0.25, 0.125], ["Te", "4a", 0, 0, 0], ["Se", "4b", 0, 0, 0.5]], "relaxed_in": "r²SCAN+rVV10", "starting_structure": "a calculated one from the Alexandria database"}, "ground_state": {"method": "r²SCAN+rVV10", "program": "dft", "energy_above_hull_meV_per_atom": 7, "magnetic_order": "none"}, "run_times": {"this_property": ["r²SCAN+rVV10 single point with band energies (8 atoms, 36 k-points, bands at 27 k-points): 49 s on 4 vCPUs (AMD EPYC).", "r²SCAN+rVV10 single point with band energies, 5 runs (8 atoms, 36 k-points): from 37 s (bands at 112 k-points) to 71 s (bands at 320 k-points) on 16 vCPUs, summing to 4.7 min.", "BoltzTraP2, band interpolation and Boltzmann transport (8 atoms, 4 bands, 585 irreducible k-points): 9 s on 4 vCPUs (Intel Xeon).", "Together these used 78 vCPU-minutes."]}}